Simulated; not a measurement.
{"formula": "SrGaSbO5", "space_group": "C2/c", "property": "dielectric response", "method": {"name": "r²SCAN perturbation theory, at 0 K", "program": "dft", "known_error": "In our tests against measurements, in r²SCAN, electronic permittivities of main-group and closed-shell compounds were typically 4% too high (65 crystals), and static ones under 20 were 4% off (85, mostly measured at room temperature)."}, "notes": ["The indices and the reflectance, at normal incidence, hold well below the gap and above the vibrations, and the polarisability is by Clausius and Mossotti's relation. A single permittivity is a mean over directions, and the single index and the reflectance follow from the mean electronic permittivity. The principal indices are listed lowest first, and the birefringence is their spread.", "Tensors have x along a and y in the plane of a and b, and a Born tensor is that of the atom at its site's listed position, with a row for each direction of the field. An element's sites are numbered in the structure's order.", "The listed frequencies are harmonic, at Γ and transverse, with each degenerate set given once. Stability away from Γ wasn't calculated.", "The values leave out spin–orbit coupling.", "The remaining notes are on the crystal's structure and ground state.", "The gap in r²SCAN is typically 20 to 30% too narrow, by our tests."], "structure": {"cell": {"a": 6.868, "b": 9.275, "c": 7.376, "beta": 113.97}, "sites": [["Sr", "4e", 0, 0.3346, 0.25], ["Ga", "4e", 0, 0.6893, 0.25], ["Sb", "4a", 0, 0, 0], ["O", "4e", 0, 0.0699, 0.25], ["O", "8f", 0.0993, 0.1987, 0.5994], ["O", "8f", 0.1979, 0.4389, 0.9188]], "relaxed_in": "r²SCAN", "starting_structure": "a calculated one from the Alexandria database"}, "values": {"static_permittivity": 10.7, "electronic_permittivity": 3.5, "ionic_permittivity": 7.22, "refractive_index": 1.87, "principal_refractive_indices": [1.844, 1.881, 1.89], "birefringence": 0.046, "reflectance_below_the_gap": 0.092, "electronic_polarisability_Å3_per_formula_unit": 11.7, "static_permittivity_tensor": [[11.5, 0, -2.2], [0, 8.66, 0], [-2.2, 0, 12.0]], "electronic_permittivity_tensor": [[3.43, 0, 0.06], [0, 3.57, 0], [0.06, 0, 3.51]], "born_charges_e": [{"site": "Sr", "mean": 2.5, "tensor": [[2.51, 0, 0.21], [0, 2.7, 0], [0.19, 0, 2.28]]}, {"site": "Ga", "mean": 2.89, "tensor": [[2.71, 0, 0.43], [0, 3.19, 0], [-0.12, 0, 2.77]]}, {"site": "Sb", "mean": 4.82, "tensor": [[4.72, 0.2, -0.35], [0.37, 4.61, -0.07], [0.23, 0.22, 5.13]]}, {"site": "O1", "mean": -2.09, "tensor": [[-1.59, 0, 0.73], [0, -1.81, 0], [0.65, 0, -2.87]]}, {"site": "O2", "mean": -2.02, "tensor": [[-1.8, 0.18, 0.1], [0.16, -2.37, -0.44], [0.1, -0.46, -1.89]]}, {"site": "O3", "mean": -2.04, "tensor": [[-2.37, -0.49, -0.61], [-0.46, -1.98, -0.23], [-0.58, -0.28, -1.76]]}], "infrared_active_frequencies_cm-1": [70, 141, 151, 171, 207, 212, 221, 244, 264, 279, 290, 312, 323, 385, 392, 421, 463, 465, 492, 643, 664, 679, 766, 771], "permittivity_that_each_adds": [2.04, 0.01, 0.0, 0.18, 0.05, 0.43, 0.18, 0.29, 0.17, 0.38, 0.63, 0.34, 0.6, 0.23, 0.13, 0.04, 0.26, 0.38, 0.06, 0.21, 0.24, 0.27, 0.0, 0.07], "other_optical_frequencies_cm-1": [60, 87, 134, 154, 203, 213, 222, 251, 268, 315, 365, 399, 403, 445, 488, 501, 616, 631, 642, 772, 826], "highest_polar_longitudinal_frequency_cm-1": 826}, "ground_state": {"method": "r²SCAN", "program": "dft", "energy_above_hull_meV_per_atom": 0, "magnetic_order": "none"}, "notes_on_the_results": {"notes": ["Of the 7.22 that the ions add to the mean permittivity, 2.04 comes from the vibration at 70 cm⁻¹ (kinetic energy 68% Sr, 20% Sb and 11% O), 0.63 from that at 290 cm⁻¹ (81% O) and 0.60 from that at 323 cm⁻¹ (56% O and 36% Sb). The polar vibrations' mean frequency, weighted by what each adds and taken over inverse squares, is 123 cm⁻¹.", "The lowest optical vibration's kinetic energy is 89% Sr, and the highest one's 97% O.", "The structure's symmetry forbids piezoelectricity."]}, "run_times": {"this_property": ["r²SCAN DFPT Γ-point phonons, permittivity and Born charges with their ground state (16 atoms, 45 k-points, further k-points of its own for the field's response): 61 s on 16 vCPUs (Intel Xeon)."]}}